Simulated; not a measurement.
{"formula": "LiFeSiO4", "space_group": "Pc", "property": "a calculation that gave no result", "of": {"calculation": "a switching path"}, "method": {"name": "a switching path, for the crystal as relaxed in r²SCAN+U (U = 2.5 eV on Fe)", "program": "The DFT code for the ground state"}, "notes": ["The remaining notes are on the crystal's structure and ground state.", "In our tests on oxides, the gap in r²SCAN with a U missed measured ones by 0.5 eV on average, and was about as often too wide as too narrow.", "r²SCAN+U can choose the wrong magnetic order, or give one to a crystal that really has none."], "structure": {"cell": {"a": 4.966, "b": 5.541, "c": 7.764, "beta": 128.98}, "sites": [["Li", "2a", 0, 0.1655, 0], ["Fe", "2a", 0.2467, 0.336, 0.7478], ["Si", "2a", 0.7453, 0.3321, 0.251], ["O", "2a", 0.036, 0.1756, 0.473], ["O", "2a", 0.4001, 0.3614, 0.2317], ["O", "2a", 0.6331, 0.2065, 0.0235], ["O", "2a", 0.8987, 0.3979, 0.772]], "relaxed_in": "r²SCAN+U (U = 2.5 eV on Fe)", "starting_structure": "a calculated one from the Materials Project"}, "ground_state": {"method": "r²SCAN+U", "program": "dft", "energy_above_hull_meV_per_atom": 82, "magnetic_order": "antiferromagnetic"}, "notes_on_the_results": {"notes": ["The polarisation would be the change from a reference, a non-polar structure halfway to the reversed crystal, and each near one that DFT was given couldn't be relaxed, or changed too far as it relaxed. The search went on to far references, which take a large shear, or a shift of over 1.2 Å for some atom or 0.56 Å as a root mean square. Their paths' values are printed only for comparison, since a real crystal may well not switch by so long a route. A far one, in space group P2/c, lies 464 meV per atom above the crystal. Its unrelaxed path's barrier is 464 meV per atom, and it carries 74.2 μC/cm². A far one, in space group P2/c, lies 363 meV per atom above the crystal. It gives no polarisation, since its moments aren't the crystal's. Of six far references that were found, DFT was given only the two that a learned potential, PET-OMat, chose after relaxing each itself. No value here is the potential's.", "The remaining notes are on the crystal's structure and ground state.", "Another structure of this formula, one from the Materials Project in space group R3, lies 62 meV per atom below the crystal."]}, "run_times": {"this_calculation": ["r²SCAN+U relaxation, 7 runs (28 atoms, spin-polarised): from 8 s (32 k-points, 2 steps) to 38 s (32 k-points, 14 steps) on 16 vCPUs (AMD EPYC), summing to 2.2 min.", "r²SCAN+U single point, 2 runs (28 atoms, spin-polarised): 13 s (120 k-points) and 16 s (128 k-points) on 16 vCPUs (AMD EPYC).", "The learned potential PET-OMat, screening of polarisation-switching paths (28 atoms, 6 paths): 66 s on 4 vCPUs (AMD EPYC).", "r²SCAN+U single point with band energies, 4 runs (28 atoms, spin-polarised): from 20 s (120 k-points, bands at 20 k-points) to 33 s (128 k-points, bands at 91 k-points) on 16 vCPUs (AMD EPYC), summing to 1.8 min.", "r²SCAN+U single point with Berry-phase polarisation, 11 runs (28 atoms, 80 k-points, spin-polarised): 11 to 22 s each on 16 vCPUs (AMD EPYC), summing to 3.0 min.", "Together these used 2.1 vCPU-hours."]}}